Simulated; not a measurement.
{"formula": "KTlZnBr4", "space_group": "P2_1/m", "property": "effective masses", "method": {"name": "r²SCAN+rVV10 without spin–orbit coupling or phonons, as the bare bands' conductivity masses, averaged over each edge's carriers at 300 K", "program": "The DFT code and BoltzTraP2 26.3.1", "known_error": "Without spin–orbit coupling, masses in compounds of Tl, Pb, Bi, Po or At can be far off, and in our tests on two lead chalcogenides were about four times the measured ones or more."}, "notes": ["A carrier's mass is the harmonic mean over directions.", "The distance to the next band is the least at one k-point, among the states within 0.1 eV of the edge.", "Spin–orbit coupling on its heavy atoms can change the masses markedly.", "Coordinates of k are in the reciprocal axes of the conventional cell.", "The remaining notes are on the crystal's structure and ground state.", "Without spin–orbit coupling, the gap in r²SCAN+rVV10 of a halide of Tl or Pb is typically about 10% too narrow.", "With spin–orbit coupling a gap in r²SCAN+rVV10 is usually too narrow, so it needn't be nearer the real one than the gap without."], "values": {"electron_mass_mₑ": 0.9, "electron_masses_by_direction_mₑ": {"at 6° from [10−1]": 0.67, "along b": 0.81, "at 9° from [101]": 1.6}, "electron_density_of_states_mass_mₑ": 1.2, "effective_density_of_conduction_states_at_300_K_per_cm3": 3.2e+19, "conduction_bottom_at": "zone-boundary point k = (0, 0, 0.5)", "distance_to_the_next_conduction_band_eV": 0.31, "hole_mass_mₑ": 1.9, "hole_masses_by_direction_mₑ": {"at 11° from a": 1.4, "at 11° from the normal to the ab plane": 2.3, "along b": 2.4}, "hole_density_of_states_mass_mₑ": 3.0, "effective_density_of_valence_states_at_300_K_per_cm3": 1.3e+20, "valence_top_at": "near k = (0, 0.34, 0.5)", "distance_to_the_next_valence_band_eV": 0.0}, "structure": {"cell": {"a": 7.094, "b": 7.298, "c": 9.129, "beta": 109.13}, "sites": [["K", "2e", 0.2123, 0.25, 0.0462], ["Tl", "2e", 0.2756, 0.25, 0.576], ["Zn", "2e", 0.7893, 0.25, 0.2094], ["Br", "2e", 0.5826, 0.25, 0.3692], ["Br", "2e", 0.6127, 0.25, 0.935], ["Br", "4f", -0.0161, 0.0063, 0.7305]], "relaxed_in": "r²SCAN+rVV10", "starting_structure": "a calculated one from the Alexandria database"}, "ground_state": {"method": "r²SCAN+rVV10", "program": "dft", "energy_above_hull_meV_per_atom": 3, "magnetic_order": "none"}, "run_times": {"this_property": ["r²SCAN+rVV10 single point with band energies, 6 runs (14 atoms, 24 k-points): from 8 s (bands at 257 k-points) to 45 s (bands at 320 k-points) on 16 vCPUs, summing to 2.0 min.", "r²SCAN+rVV10 single point with band energies (14 atoms, 24 k-points, bands at 1 k-point): 17 s on 4 vCPUs (Intel Xeon).", "BoltzTraP2, band interpolation and Boltzmann transport (14 atoms, 7 bands, 586 irreducible k-points): 15 s on 4 vCPUs (Intel Xeon).", "Together these used 34 vCPU-minutes."]}}